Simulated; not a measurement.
{"formula": "Y8BTe3Se3", "space_group": "R-3m", "property": "orbital make-up of the electronic states", "method": {"name": "r²SCAN+rVV10, with Löwdin's projections of the states", "program": "our DFT code", "known_error": "In our tests on 61 crystals, our DFT code and VASP agreed within 0.05 eV on a centre and 1 point on a share nine times in ten, but another choice of orbitals often changes a share by 10 to 60% of itself, and typically moves a centre by 0.1 eV, or by 0.3 for an early metal's d and 0.7 for a metal's p."}, "notes": ["Our DFT code projects the states on free atoms' orbitals, made orthogonal by Löwdin's method, and our own script averages over energy, so counts and shares are approximate.", "A shell's centre is the mean energy of the middle 80% of its filled states, over all its element's atoms, and its marks are the means around their 10% and 90% points. Its count includes its share of the bonds, so a formally empty shell has one too.", "Energies are from the Fermi level, and states are counted down to −17 eV. A shell may have gaps between its marks, so its centre is a mean and needn't be a level. Weight in a distant band can pull a mark far out, and the centre too.", "Densities of states are of both spins, and are converged to about 5%, except beside narrow peaks and in dips. Those at the Fermi level are averaged over about 0.1 eV, so beside a steep edge they take in its tail.", "The rest of the states lies in shells that aren't named, such as most elements' outer s, or in no orbital, as between the atoms. Most metals' empty p shells aren't projected on, so their neighbours' counts and shares take in part of that weight.", "The d shell of Y is wide enough to take in part of the neighbours' states, so its weight in the filled states and at the Fermi level can be too high.", "These states are calculated without spin–orbit coupling, which would split Se 4p and Te 5p."], "values": {"filled_shells": {"Y 4d": {"electrons_per_atom": 2.1, "centre_eV": -2.85, "lower_mark_eV": null, "upper_mark_eV": -0.2}, "B 2p": {"electrons_per_atom": 2.7, "centre_eV": -1.54, "lower_mark_eV": -2.0, "upper_mark_eV": -1.3}, "Te 5s": {"electrons_per_atom": 1.6, "centre_eV": -12.52, "lower_mark_eV": -12.8, "upper_mark_eV": -12.2}, "Te 5p": {"electrons_per_atom": 4.5, "centre_eV": -4.12, "lower_mark_eV": -5.4, "upper_mark_eV": -3.0}, "Se 4p": {"electrons_per_atom": 4.6, "centre_eV": -5.06, "lower_mark_eV": -5.9, "upper_mark_eV": -4.0}}, "states_at_the_fermi_level_per_eV_per_atom": 0.53, "mean_states_per_eV_per_atom_in_ranges_from_the_fermi_level": {"−1.5 to 0 eV": 0.42, "−0.3 to 0 eV": 0.58, "0 to 0.3 eV": 0.47, "0 to 1.5 eV": 0.56}, "shares_at_the_fermi_level_percent": {"Y 4d": 84, "Te 5p": 3, "Se 4p": 2, "B 2p": 1, "the rest": 11}, "states_at_the_fermi_level_per_eV_per_atom_of_its_element": {"Y 4d": 0.84, "B 2p": 0.067, "Te 5s": 0.005, "Te 5p": 0.071, "Se 4p": 0.049}}, "structure": {"cell": {"a": 8.212, "c": 21.075}, "sites": [["Y", "6c", 0, 0, 0.261], ["Y", "18h", 0.1513, 0.8487, 0.0683], ["B", "3a", 0, 0, 0], ["Te", "9d", 0.5, 0, 0.5], ["Se", "9e", 0.5, 0, 0]], "relaxed_in": "r²SCAN+rVV10", "starting_structure": "a calculated one from the Alexandria database"}, "ground_state": {"method": "r²SCAN+rVV10", "program": "our DFT code", "energy_above_hull_meV_per_atom": 79, "magnetic_order": "none"}, "notes_on_the_results": {"notes": ["Part of Y 4d lies far down, among the s bands, which pull its lower mark down to −8.4 eV, so that isn't given as a value.", "Within 1.5 eV of the Fermi level the density of states, per eV and atom and averaged over about 0.1 eV, is highest (1.08) at the lower end of that range. Within 1.5 eV of the Fermi level it is lowest (0.088) at −1.15 eV."]}, "run_times": {"this_property": ["Our DFT code, r²SCAN+rVV10 single point with density of states (15 atoms, 6×6×6 k-mesh, 10×10×10 k-mesh for the density of states): 35 s on 16 vCPUs (AMD EPYC)."]}}